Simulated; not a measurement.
{"series": "The ions of RuO2X, in the gas", "what_changes": "the ligand X", "about": "These values are gathered from the members' own records, and the series may have further members that aren't given here. A pair of members is compared in the methods that have both. The methods disagree on it if two put it in opposite orders, each by more than any stated margin, and it's otherwise too close to tell if one is within that margin. Signs are counted likewise. A percentage is null where the mean size is within the margin. Agreement between methods doesn't show that they're right.", "quantities": [{"quantity": "the vertical ionisation energy, in eV", "methods_and_checks": ["Single points in PySCF, in a triple-zeta basis with diffuse functions (quadruple zeta for CCSD(T)), on ωB97X-D3(BJ) structures, with a shared spin–orbit shift and, unless the value is vertical, zero-point energy. A member may never have been made. The check that follows covers only the members that are marked as within it. On 24 measured vertical ionisation energies of transition metals' compounds (d⁰ and d¹⁰ halides and oxides, metallocenes and two carbonyls), ωB97M-V is off by a mean of 0.22 eV (2.3%), which passes the limit of 5% that was set beforehand, as do its trends."], "members": [{"member": "RuO2H (X = H)", "note": "In the reference determinant of CCSD(T), RuO2H⁺ at the neutral's structure is a mixture of spins (⟨S²⟩ is 0.76, against 0.00 for a pure singlet), which makes CCSD(T) less sure.", "ωB97M-V": 10.69, "PBE0-D3(BJ)": 10.64, "r²SCAN-D4": 10.44, "B2GP-PLYP-D3(BJ)": 10.24, "CCSD(T)": 10.6}, {"member": "RuO2F (X = F)", "note": "The double hybrid lies 1.18 eV outside the other functionals' range for this value. Either side may be wrong, as where one determinant describes a species badly. In the reference determinant of B2GP-PLYP-D3(BJ), RuO2F⁺ at the neutral's structure is a mixture of spins (⟨S²⟩ is 2.32, against 2.00 for a pure triplet), which makes B2GP-PLYP-D3(BJ) less sure.", "ωB97M-V": 11.05, "PBE0-D3(BJ)": 10.86, "r²SCAN-D4": 10.57, "B2GP-PLYP-D3(BJ)": 12.23, "CCSD(T)": 10.86}, {"member": "RuO2Br (X = Br)", "ωB97M-V": 10.41, "PBE0-D3(BJ)": 10.19, "r²SCAN-D4": 9.95, "B2GP-PLYP-D3(BJ)": 9.99, "CCSD(T)": 10.15}, {"member": "RuO2I (X = I)", "ωB97M-V": 9.86, "PBE0-D3(BJ)": 9.72, "r²SCAN-D4": 9.52, "B2GP-PLYP-D3(BJ)": 9.6, "CCSD(T)": 9.66}, {"member": "RuO2(OH) (X = OH, hydroxo)", "note": "The double hybrid lies 1.00 eV outside the other functionals' range for this value. Either side may be wrong, as where one determinant describes a species badly. In the reference determinant of B2GP-PLYP-D3(BJ), RuO2(OH)⁺ at the neutral's structure is a mixture of spins (⟨S²⟩ is 2.33, against 2.00 for a pure triplet), which makes B2GP-PLYP-D3(BJ) less sure.", "ωB97M-V": 10.5, "PBE0-D3(BJ)": 10.29, "r²SCAN-D4": 10.02, "B2GP-PLYP-D3(BJ)": 11.5, "CCSD(T)": 10.27}], "agreement": {"margin": 0.05, "all methods": {"on_each_member's_sign": {"agree": 5, "disagree": 0}, "on_each_pair's_order": {"agree": 9, "disagree": 1}}, "PBE0-D3(BJ) against ωB97M-V": {"on_each_member's_sign": {"agree": 5, "disagree": 0}, "on_each_pair's_order": {"agree": 10, "disagree": 0}, "mean_difference": -0.162, "mean_absolute_difference_as_percent_of_the_mean_size": 1.5, "mean_absolute_difference_in_changes_between_members_as_percent_of_their_mean_size": 15.4}, "r²SCAN-D4 against ωB97M-V": {"on_each_member's_sign": {"agree": 5, "disagree": 0}, "on_each_pair's_order": {"agree": 10, "disagree": 0}, "mean_difference": -0.402, "mean_absolute_difference_as_percent_of_the_mean_size": 3.8, "mean_absolute_difference_in_changes_between_members_as_percent_of_their_mean_size": 22.6}, "B2GP-PLYP-D3(BJ) against ωB97M-V": {"on_each_member's_sign": {"agree": 5, "disagree": 0}, "on_each_pair's_order": {"agree": 9, "disagree": 1}, "mean_difference": 0.21, "mean_absolute_difference_as_percent_of_the_mean_size": 6.3, "mean_absolute_difference_in_changes_between_members_as_percent_of_their_mean_size": 175.9}, "CCSD(T) against ωB97M-V": {"on_each_member's_sign": {"agree": 5, "disagree": 0}, "on_each_pair's_order": {"agree": 10, "disagree": 0}, "mean_difference": -0.194, "mean_absolute_difference_as_percent_of_the_mean_size": 1.8, "mean_absolute_difference_in_changes_between_members_as_percent_of_their_mean_size": 14.3}}}, {"quantity": "the adiabatic ionisation energy, in eV"}, {"quantity": "the adiabatic electron affinity, in eV", "methods_and_checks": ["Single points in PySCF, in a triple-zeta basis with diffuse functions (quadruple zeta for CCSD(T)), on ωB97X-D3(BJ) structures, with a shared spin–orbit shift and, unless the value is vertical, zero-point energy. A member may never have been made. Each ion has the lowest form that any start reached. Other isomers weren't searched for, and may lie lower. The check that follows covers only the members that are marked as within it. On 36 measured adiabatic electron affinities of transition metals' compounds (mostly oxides and carbonyls, with only two halides), ωB97M-V is off by a mean of 0.20 eV (9.8%), which passes the limit of 12% that was set beforehand, as do its trends."], "members": [{"member": "RuO2H (X = H)", "ωB97M-V": 2.98, "PBE0-D3(BJ)": 2.79, "r²SCAN-D4": 2.66, "B2GP-PLYP-D3(BJ)": 2.72, "CCSD(T)": 2.89}, {"member": "RuO2F (X = F)", "ωB97M-V": 3.21, "PBE0-D3(BJ)": 3.0, "r²SCAN-D4": 2.76, "B2GP-PLYP-D3(BJ)": 2.9, "CCSD(T)": 3.07}, {"member": "RuO2Br (X = Br)", "ωB97M-V": 3.52, "PBE0-D3(BJ)": 3.27, "r²SCAN-D4": 3.01, "B2GP-PLYP-D3(BJ)": 3.15, "CCSD(T)": 3.35}, {"member": "RuO2I (X = I)", "ωB97M-V": 3.61, "PBE0-D3(BJ)": 3.33, "r²SCAN-D4": 3.07, "B2GP-PLYP-D3(BJ)": 3.19, "CCSD(T)": 3.41}, {"member": "RuO2(OH) (X = OH, hydroxo)", "ωB97M-V": 2.93, "PBE0-D3(BJ)": 2.72, "r²SCAN-D4": 2.53, "B2GP-PLYP-D3(BJ)": 2.66, "CCSD(T)": 2.84}], "agreement": {"margin": 0.05, "all methods": {"on_each_member's_sign": {"agree": 5, "disagree": 0}, "on_each_pair's_order": {"agree": 8, "disagree": 0, "too_close_to_tell": 2}}, "PBE0-D3(BJ) against ωB97M-V": {"on_each_member's_sign": {"agree": 5, "disagree": 0}, "on_each_pair's_order": {"agree": 9, "disagree": 0, "too_close_to_tell": 1}, "mean_difference": -0.228, "mean_absolute_difference_as_percent_of_the_mean_size": 7.0, "mean_absolute_difference_in_changes_between_members_as_percent_of_their_mean_size": 11.6}, "r²SCAN-D4 against ωB97M-V": {"on_each_member's_sign": {"agree": 5, "disagree": 0}, "on_each_pair's_order": {"agree": 9, "disagree": 0, "too_close_to_tell": 1}, "mean_difference": -0.444, "mean_absolute_difference_as_percent_of_the_mean_size": 13.7, "mean_absolute_difference_in_changes_between_members_as_percent_of_their_mean_size": 28.9}, "B2GP-PLYP-D3(BJ) against ωB97M-V": {"on_each_member's_sign": {"agree": 5, "disagree": 0}, "on_each_pair's_order": {"agree": 8, "disagree": 0, "too_close_to_tell": 2}, "mean_difference": -0.326, "mean_absolute_difference_as_percent_of_the_mean_size": 10.0, "mean_absolute_difference_in_changes_between_members_as_percent_of_their_mean_size": 22.1}, "CCSD(T) against ωB97M-V": {"on_each_member's_sign": {"agree": 5, "disagree": 0}, "on_each_pair's_order": {"agree": 9, "disagree": 0, "too_close_to_tell": 1}, "mean_difference": -0.138, "mean_absolute_difference_as_percent_of_the_mean_size": 4.2, "mean_absolute_difference_in_changes_between_members_as_percent_of_their_mean_size": 15.8}}}, {"quantity": "the peak of the total cross section for ionisation by electrons, in Å²", "methods_and_checks": ["The binary-encounter-Bethe (BEB) model, on PySCF's Hartree–Fock orbitals with its threshold moved to DFT's ionisation energy, or on G₀W₀'s levels from ωB97X-D3(BJ). Both have core potentials beyond Ne. On 1 measured peak cross section of a transition metal's compound, BEB on Hartree–Fock's levels is off by 0.30 Å² (2.0%), but that is too few to judge."], "members": [{"member": "RuO2H (X = H)", "note": "Hartree–Fock's electronic state is only partly like DFT's, so the sum on its levels is rougher than usual.", "BEB on Hartree–Fock's levels": 7.01, "BEB on G₀W₀'s levels": 8.38}, {"member": "RuO2F (X = F)", "note": "Hartree–Fock settled in another electronic state than DFT's, so the sum on its levels is rougher than usual.", "BEB on Hartree–Fock's levels": 7.28, "BEB on G₀W₀'s levels": 8.71}, {"member": "RuO2Br (X = Br)", "note": "Hartree–Fock settled in another electronic state than DFT's, so the sum on its levels is rougher than usual.", "BEB on Hartree–Fock's levels": 10.1, "BEB on G₀W₀'s levels": 11.6}, {"member": "RuO2I (X = I)", "note": "Hartree–Fock settled in another electronic state than DFT's, so the sum on its levels is rougher than usual.", "BEB on Hartree–Fock's levels": 11.3, "BEB on G₀W₀'s levels": 12.7}, {"member": "RuO2(OH) (X = OH, hydroxo)", "BEB on Hartree–Fock's levels": 8.1, "BEB on G₀W₀'s levels": 9.95}], "agreement": {"BEB on G₀W₀'s levels against BEB on Hartree–Fock's levels": {"on_each_member's_sign": {"agree": 5, "disagree": 0}, "on_each_pair's_order": {"agree": 10, "disagree": 0}, "mean_difference": 1.51, "mean_absolute_difference_as_percent_of_the_mean_size": 17.2, "mean_absolute_difference_in_changes_between_members_as_percent_of_their_mean_size": 9.3}}}, {"quantity": "the mean static electronic polarisability, in Å³", "methods_and_checks": ["ωB97M-V without its VV10 term, in PySCF, with all electrons in x2c-TZVPPall and diffuse functions. The polarisability is the electronic part alone, from the dipole in small static fields. The check that follows covers only the members that are marked as within it. On 16 measured polarisabilities (of hydrides, halides, three metallocenes and OsO4), ωB97M-V is off by a mean of 0.31 Å³ (3.6%), which passes the limit of 6% that was set beforehand, as do its trends."], "members": [{"member": "RuO2H (X = H)", "ωB97M-V": 6.38}, {"member": "RuO2F (X = F)", "ωB97M-V": 6.12}, {"member": "RuO2Br (X = Br)", "ωB97M-V": 9.66}, {"member": "RuO2I (X = I)", "ωB97M-V": 11.9}, {"member": "RuO2(OH) (X = OH, hydroxo)", "ωB97M-V": 6.96}]}]}